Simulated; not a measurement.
{"formula": "CaSiTeO6", "space_group": "P312", "property": "refractive index and optical absorption", "method": {"name": "r²SCAN by independent particles, moved to HSE06's gap, without excitons, local fields, phonons or spin–orbit coupling", "program": "dft", "known_error": "In our tests on 54 crystals with direct gaps over 1.2 eV, it missed the refractive index measured below the gap by 3% on average, while Abbe numbers were about a quarter too high, and absorption near the edge was often only half the measured."}, "notes": ["If p, d or f levels of Te form a band edge, spin–orbit coupling mixes them, which can brighten a weak or forbidden transition, though not one that parity forbids.", "Coordinates of k are in the reciprocal axes of the conventional cell.", "The remaining notes are on the crystal's structure and ground state.", "The gap in r²SCAN is typically 20 to 30% too narrow, by our tests."], "structure": {"cell": {"a": 4.921, "c": 5.077}, "sites": [["Ca", "1a", 0, 0, 0], ["Si", "1d", "1/3", "2/3", 0.5], ["Te", "1f", "2/3", "1/3", 0.5], ["O", "6l", 0.019, 0.3848, 0.7034]], "relaxed_in": "r²SCAN", "starting_structure": "a calculated one, made by putting other elements into a structure from the Materials Project or the Crystallography Open Database and relaxing it with the learned potential PET-OMat"}, "values": {"refractive_index_at_long_wavelengths": 1.78, "electronic_permittivity": 3.17, "refractive_index_at_589_nm": 1.8, "refractive_index_at_589_nm_by_polarisation": {"across c": 1.83, "along c": 1.75}, "birefringence_at_long_wavelengths": 0.072, "birefringence_at_589_nm": 0.078, "abbe_number": 54, "onset_of_direct_absorption_at_1_per_μm_eV": 5.75, "onset_above_band_gap_eV": 0.28, "onset_of_direct_absorption_at_10_per_μm_eV": 6.19, "direct_absorption_at_589_nm_per_μm": 0, "efficiency_of_an_ideal_solar_cell_0.5_μm_thick_by_direct_absorption_percent": 0.0}, "ground_state": {"method": "r²SCAN", "program": "dft", "energy_above_hull_meV_per_atom": 10, "magnetic_order": "none"}, "notes_on_the_results": {"notes": ["Every transition is moved up by 1.13 eV, which makes the least direct gap 5.73 eV, as in HSE06. The band gap in HSE06 is 5.47 eV, and without phonons nothing is absorbed between the two.", "The transition across r²SCAN's least direct gap, at a point near k = (0, 0, 0.04), is weak: its Kane energy 2|p|²/m is 0.40 eV, as a mean over polarisations (0.60 across c and 0.00 along c). The first transition at that point whose mean Kane energy is 1 eV or more lies 0.16 eV higher.", "Up to 13 eV, the mean ε₂, smoothed, has peaks of 2.1 at 6.7 eV, 2.2 at 7.3 eV, 3.9 at 10.0 eV and 6.2 at 11.2 eV.", "The onsets share the error of HSE06's gap. In our tests on crystals other than halides to which it gave 4 to 6 eV, HSE06 missed 14 measured band gaps by 0.4 eV on average, nearly always too narrow, and 28 edges of absorption by as much, either way."]}, "run_times": {"this_property": ["HSE06 single point with band energies (9 atoms, 4×4×4 k-mesh, bands at 4 k-points): 27 s on 16 vCPUs (AMD EPYC).", "r²SCAN single point with independent-particle optics, 2 runs (9 atoms, 6×6×6 k-mesh): 11 s (1 k-point for the optics, 22 empty bands) and 4.3 min (30 empty bands) on 4 vCPUs (AMD EPYC).", "Together these used 25 vCPU-minutes."]}}